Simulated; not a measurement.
{"what": "Modifying a surface, as before an etch: OH replaced by F, on hydroxylated rutile SnO₂(110), with 4.7 terminal OH and 4.7 bridging OH per nm²", "coverage": "1 exchange in the cell, which is 0.8 per nm², or 1/6 for each (1×1) cell of the unreconstructed face", "series": "The coverage changes, through 1, 3, 6, 9 and 12 in the cell.", "method": "Plane-wave PAW DFT in our DFT code, with a smooth cutoff centred on 570 eV, a Γ-centred 2×2 mesh, a dipole correction, and Gaussian smearing of 0.02 eV, extrapolated to zero. Slabs and gases were relaxed in r²SCAN+rVV10. RPBE, rev-vdW-DF2 and HSE06 are single points on the r²SCAN+rVV10 structures and lattice, and of those only rev-vdW-DF2 has dispersion. The cell keeps the untreated lattice, so a modified layer can be strained. Energies have no zero-point, thermal or spin–orbit terms, and none is a barrier. Each slab's energy had a search for lower electronic states, spin-polarised ones included (a lighter one in HSE06). Each gas is the lowest of a few shapes, in each functional's own lowest spin, which needn't be the measured ground state.", "starting_surface": "Sn₄₈H₂₄O₁₀₈, over 128.8 Å². The slab was cut from the bulk crystal, with 4 trilayers, of which the lowest 2 are held. Water was split on it, at places that were sought with the learned potential PET-MAD and ranked in r²SCAN+rVV10. Its back has the same ending, which is held too. Binding on this face changes with the number of layers. On the bare slab, split water is bound about 0.1 eV (6%) more weakly than with five or six.", "search": "Basin hopping with short anneals, on the learned potentials PET-MAD-XS and PET-MAD-S (1.6), which have no spin, tried 4,490 structures, with the added atoms on the surface, in its bonds and beneath it. The lowest structures with other added elements were also tried here, first on a learned potential. The surface's own atoms could move, but none was added or lost beyond the exchange, which fixes only the net composition. A structure didn't count if a molecule had come off (but for a hydride that hydrogen bonds hold), if two like added atoms had bonded, if one lay among the held atoms, or if it stood over 6 Å above the starting top. DFT calculated 16 of them and relaxed 12, with PET-MAD-S choosing the optimiser's steps. The lowest in this cell needn't be the real surface's form, nor one that it can reach.", "known_errors": "This surface's values haven't been checked against measurements. On elemental metals, r²SCAN+rVV10 overbound 14 measured adatoms by a mean 12% of their bonds (0.41 eV), and RPBE erred by 5%. Against nine measured enthalpies of reactions among main-group gases, the bare electronic energies were off by a mean 2% (0.16 eV) in r²SCAN+rVV10, 8% in RPBE, 5% in rev-vdW-DF2 and 2% in HSE06. Against four of tungsten's fluorides, which also lack spin–orbit coupling, r²SCAN+rVV10 overbound by a mean 7% (0.9 eV). Removal energies haven't been checked against measurements, and aren't etch rates. They can jump by several eV between coverages, with how well the hole heals. Of about 1,600 whose remaining atoms another calculation also reached, a fifth were over 10% lower with the rest in its lowest known form. RPBE's removal energies can be far below the others'. In one test each on Si, TiN and HfO₂, relaxing the slabs in RPBE at its own volume raised them by 1, 5 and 19% (up to 0.65 eV), which closed under a fifth of that difference. A second search, twice as hard and from another seed, ended over 0.05 eV a cell above or below the first in 3 of 78 plain overlayers, and in 33 of 76 rebuilt layers. Those 33 differed by a median 3% of the mean reaction energy (0.04 eV), and four by over 10%. On the same structures and one k-point, VASP differed from our DFT code by a mean 0.7% in both 173 reaction energies (0.01 eV) and 100 removal energies (0.03 eV).", "lowest_structure_in_r²SCAN+rVV10": "The added atoms lie on the surface, and break none of its back bonds.", "reaction_energies_eV (negative is downhill)": [{"reaction": "OH(surface) + HF(g) → F(surface) + H₂O(g)", "mean_from_the_starting_surface": {"r²SCAN+rVV10": -0.23, "RPBE": -0.31, "rev-vdW-DF2": -0.19, "HSE06": -0.25}, "methods_on_its_sign": "they agree"}, {"reaction": "OH(surface) + 1/2 F₂(g) → F(surface) + 1/2 O₂(g) + 1/2 H₂(g)", "mean_from_the_starting_surface": {"r²SCAN+rVV10": -0.56, "RPBE": -0.65, "rev-vdW-DF2": -0.48, "HSE06": -0.54}, "methods_on_its_sign": "they agree"}], "the_modified_layer": {"about": "All in r²SCAN+rVV10, as means over each group. For the surface's own atoms, two numbers are the values before and after the modification. Bonds are judged by distance. A back bond joins two of the starting surface's atoms, other than H and terminal groups, and counts as broken once it's 25% longer or another atom has gone into it. ICOHP (more negative for a stronger covalent bond, and not a bond energy) and the bond order ICOBI come from our DFT code's own, still provisional projection, and compare only between bonds of the same elements. Bader's charges are left out where their basins are in doubt. Löwdin's depend on the projection, and show only trends.", "added_atoms": [{"atoms": "1 F, bonded to 1 Sn", "height_over_those_Å": 1.91, "Bader_charge_e": -0.76, "Löwdin_charge_e": -0.56, "F–Sn": {"length_Å": 1.978, "ICOHP_eV": -5.07, "ICOBI": 0.47}}], "lowest_and_highest_added_atom_over_the_starting_top_Å": [-0.5, -0.5], "mean_distance_to_the_nearest_like_added_atom_Å": {"F": 11.71}, "the_surface's_atoms": [{"atoms": "1 Sn, bonded to 1 F of the added atoms", "rise_Å": -0.02, "Bader_charge_e": [2.6, 2.65], "change_of_Löwdin_charge_e": 0.06, "back_bonds_an_atom": {"before": 5.0, "kept": 5.0}, "kept_back_bonds": {"to": "O", "length_Å": [2.078, 2.068], "ICOHP_eV": [-4.54, -4.64], "ICOBI": [0.476, 0.489]}}], "broken_back_bonds_in_the_cell": 0}, "levels_eV": {"about": "The edges are the highest filled and lowest empty levels on the mesh, from the vacuum over the top face. The whole slab's are often states of its untreated back, so the upper half's take only levels with a third or more of their weight above about the starting slab's middle, and can jump by 1 eV or more as a level crosses that share. They are a thin slab's, which may be surface states, and aren't the bulk's ionisation energy or electron affinity.", "edges": {"r²SCAN+rVV10": {"before": {"whole_slab": [-7.49, -5.21], "upper_half": [-7.49, -5.21]}, "after": {"whole_slab": [-7.64, -5.38], "upper_half": [-7.64, -5.38]}}, "HSE06": {"before": {"whole_slab": [-8.39, -5.0], "upper_half": [-8.39, -5.0]}, "after": {"whole_slab": [-8.54, -5.18], "upper_half": [-8.54, -5.18]}}}, "rise_of_the_vacuum_level_over_the_held_atoms'_potential": {"r²SCAN+rVV10": 0.16, "RPBE": 0.16, "rev-vdW-DF2": 0.16, "HSE06": 0.17}}, "other_structures": {"others_that_r²SCAN+rVV10_relaxed_to_within_0.01_to_0.2_eV_a_cell": 3, "some_with_other_sites_or_bonds (which needn't be the next lowest)": [{"r²SCAN+rVV10_energy_above_this_one_eV_a_cell": 0.41, "added_atoms": "1 F bonded to 2 Sn. Broken bonds of the surface's own: 0."}]}, "structure": {"about": "Relaxed in r²SCAN+rVV10, in Cartesian Å, and without its 126 deepest atoms.", "cell": [[11.709, 0.0, 0.0], [4.018, 10.997, 0.0], [0.0, 0.0, 34.0]], "added": ["F 8.35 10.61 16.41"], "others": ["H 6.38 0.77 16.92", "H 2.52 6.28 16.91", "H 11.59 4.45 16.91", "H 8.96 2.61 16.90", "H 4.94 8.09 16.84", "O 9.48 3.29 16.46", "O 12.11 5.13 16.46", "O 5.52 8.77 16.45", "O 6.87 1.47 16.45", "O 3.02 6.96 16.45", "H 3.18 1.05 16.26", "H 8.46 4.66 16.21", "H 11.09 6.49 16.21", "H 13.70 8.33 16.21", "H 5.84 2.83 16.21", "H 4.61 10.13 16.20", "O 2.68 1.76 15.81", "O 7.93 5.41 15.79", "O 10.56 7.24 15.79", "O 13.17 9.07 15.79", "O 4.08 10.90 15.79", "O 5.31 3.57 15.79", "O 7.98 8.14 14.67", "O 10.59 9.96 14.67", "O 11.82 2.63 14.66", "O 2.74 4.46 14.66", "O 9.20 0.80 14.65", "O 5.35 6.30 14.65", "Sn 5.90 8.31 14.53", "Sn 9.74 2.81 14.51", "Sn 12.36 4.64 14.51", "Sn 7.12 0.98 14.51", "Sn 3.28 6.47 14.50", "Sn 8.53 10.13 14.50", "Sn 1.28 0.96 14.45", "Sn 9.14 6.46 14.45", "Sn 11.77 8.29 14.44", "Sn 6.52 4.63 14.44", "Sn 14.39 10.12 14.44", "Sn 3.91 2.79 14.43", "O 6.48 10.29 14.32", "O 10.31 4.79 14.26", "O 12.93 6.62 14.26", "O 7.68 2.95 14.26", "O 5.06 1.12 14.25", "O 3.83 8.45 14.23", "O 2.52 1.97 13.17", "O 10.38 7.48 13.16", "O 7.77 5.65 13.16", "O 11.62 0.14 13.16", "O 13.00 9.31 13.16", "O 5.14 3.81 13.15"]}, "run_times": ["r²SCAN+rVV10 relaxation of the starting surface in our DFT code, with other functionals' single points (180 atoms): 3,320 s on 16 vCPUs (Intel Xeon).", "r²SCAN+rVV10 relaxations of a gas in our DFT code, with other functionals' single points, 5 runs (2 to 3 atoms): 29 to 1,851 s each on 8 vCPUs (AMD EPYC).", "r²SCAN+rVV10 relaxations with the treatment undone, in our DFT code (180 atoms): 939 s on 16 vCPUs (Intel Xeon).", "HSE06 single points in our DFT code, from r²SCAN+rVV10's states, 2 runs (179 to 180 atoms): 2,194 to 2,795 s each on 32 vCPUs (AMD EPYC 9755, Intel Xeon).", "basin hopping on the learned potentials PET-MAD-XS and PET-MAD-S (1.6), 2 runs (179 atoms): 3,362 to 3,710 s each on 16 vCPUs (AMD EPYC).", "r²SCAN+rVV10 relaxations of a coverage's candidates in our DFT code, with other functionals' single points (179 atoms): 3,868 s on 16 vCPUs (AMD EPYC).", "relaxations with a learned potential, and not DFT (179 atoms): 2 s on one shared H100.", "a look for atoms to remove, on the learned potential PET-MAD-S (1.6): 1 s on 16 vCPUs (AMD EPYC)."]}